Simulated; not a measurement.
{"formula": "Ca2MnSe3", "space_group": "Pnma", "property": "relaxed structure and formation energy", "method": {"name": "r²SCAN", "program": "dft", "known_error": "On compounds other than oxides and halides in our tests, it missed measured formation enthalpies by 0.06 eV per atom and volumes by 1.6% on average. Its competing phases and elements may have used any of our builds. Put on one zero, their energies agreed within 0.13 meV per atom in nine of ten, but about one magnetic run in fifty ended in another state."}, "notes": ["A learned potential took the relaxation's first steps, and DFT finished it. No distortion of lower symmetry was looked for, except any that an order of spins or orbitals brings, so the crystal may be unstable against one.", "The hull is built from a list of measured and predicted phases of these elements, in the same method. Most of those were relaxed by a learned potential and then loosely by DFT, which in a few left the potential's cell as it was.", "In our tests the cohesive energies of 22 transition metals missed by 0.4 eV per atom on average, and a compound carries its elements' errors in proportion.", "A label such as Ca1 counts that element's sites, in the structure's order.", "The formation energy is relative to fcc Ca, antiferromagnetic δ-Mn (lower in r²SCAN than its usual form) and trigonal Se.", "Our list of phases has no other structure of this formula, so none was compared.", "Its gap is called direct or indirect in the zone of the magnetic cell, which is twice as large as the crystal's primitive cell and folds its bands.", "r²SCAN can choose the wrong magnetic order, or give one to a crystal that really has none."], "caution": "Some of these results are doubtful; see the notes after them.", "structure": {"cell": {"a": 8.672, "b": 4.083, "c": 16.759}, "sites": [["Ca", "4c", 0.0956, 0.25, 0.2198], ["Ca", "4c", 0.2145, 0.25, 0.9537], ["Mn", "4c", 0.1049, 0.25, 0.6263], ["Se", "4c", 0.0505, 0.25, 0.4022], ["Se", "4c", 0.1642, 0.25, 0.773], ["Se", "4c", 0.3715, 0.25, 0.5716]], "relaxed_in": "r²SCAN", "before_relaxation": {"source": "a guess, made by putting other elements into another crystal's structure, and relaxing or resizing it with learned potentials", "space_group": "Pnma", "cell": {"a": 8.573, "b": 4.152, "c": 16.704}, "sites": [["Ca", "4c", 0.0777, 0.25, 0.2175], ["Ca", "4c", 0.2324, 0.25, 0.96], ["Mn", "4c", 0.1179, 0.25, 0.6314], ["Se", "4c", 0.0335, 0.25, 0.4035], ["Se", "4c", 0.1829, 0.25, 0.7766], ["Se", "4c", 0.3811, 0.25, 0.5714]]}}, "values": {"formation_energy_eV_per_atom": -1.767, "energy_above_hull_meV_per_atom": 96, "cohesive_energy_eV_per_atom": 4.26, "band_gap_eV": 2.02, "gap_is_direct": true, "least_direct_gap_eV": 2.02, "density_g_per_cm3": 4.16, "volume_Å3_per_atom": 24.73, "magnetic_order": "antiferromagnetic", "kind_of_order_is_decided_in_this_method": true, "net_moment_μB_per_formula_unit": 0.0, "dimensions_of_bonding": 3, "is_polar": false, "nearest_neighbours_Å": {"Mn–Se": 2.49, "Ca–Se": 2.94}, "neighbours": {"Ca1": "7 Se at 3.04 to 3.23 Å", "Ca2": "7 Se (6 at 2.94 to 3.06 and 1 at 3.78 Å) and 1 Mn at 3.64 Å", "Mn": "4 Se (3 at 2.49 and 1 at 2.51 Å) [MnSe₄ tetrahedron, angles 100 to 116°]", "Se1": "2 Mn at 2.49 Å (110° apart) and 4 Ca (2 at 3.01, 1 at 3.08 and 1 at 3.78 Å)", "Se2": "1 Mn at 2.51 Å and 5 Ca (2 at 3.04, 2 at 3.05 and 1 at 3.06 Å)", "Se3": "1 Mn at 2.49 Å and 5 Ca (2 at 2.94, 1 at 3.00 and 2 at 3.23 Å)"}, "lowest_mixture_of_other_formulas": [{"formula": "CaSe", "space_group": "Fm-3m", "share_of_atoms": 0.667, "formation_energy_eV_per_atom": -2.324, "structure_is_from": "the Materials Project"}, {"formula": "MnSe", "space_group": "F-43m", "share_of_atoms": 0.333, "formation_energy_eV_per_atom": -0.94, "structure_is_from": "the Materials Project"}], "energy_above_that_mixture_meV_per_atom": 96}, "notes_on_the_results": {"notes": ["Through its 7 Se, Ca1 shares faces with 2 Ca, edges with 7 Ca and 4 Mn, and corners with 7 Ca. Through its 7 Se, Ca2 shares edges with 11 Ca and 3 Mn, and corners with 3 Ca and 4 Mn. Through its 4 Se, Mn shares edges with 7 Ca, and corners with 4 Ca and 2 Mn (Mn–Se–Mn 110°).", "The MnSe in the mixture lies 40 meV per atom below its usual form, which is in space group Fm-3m (COD 1541251).", "Without a U, the gap in r²SCAN of a compound with moments on an open d shell can be several times too narrow."]}, "run_times": {"relaxation_and_ground_state": ["The learned potential PET-OMat, first guess at the structure, which DFT may not use (24 atoms): 9 s on 4 vCPUs (AMD EPYC).", "r²SCAN single point, 8 runs (24 atoms, spin-polarised): from 20 s (12 k-points, light settings) to 45 s (16 k-points) on 4 vCPUs, summing to 4.2 min.", "r²SCAN single point, 7 runs (spin-polarised): from 14 s (48 atoms, 6 k-points, light settings) to 73 s (48 atoms, 48 k-points) on 16 vCPUs (AMD EPYC), summing to 3.6 min.", "r²SCAN relaxation, 2 runs (spin-polarised): 28 s (24 atoms, 16 k-points, 7 steps) and 54 s (48 atoms, 8 k-points, 6 steps) on 16 vCPUs (AMD EPYC).", "r²SCAN single point with band energies, 2 runs (48 atoms, 48 k-points, spin-polarised): 81 s (bands at 5 k-points) and 2.2 min (bands at 34 k-points) on 16 vCPUs (AMD EPYC).", "Together these used 2.6 vCPU-hours."]}}